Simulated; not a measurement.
{"formula": "NaPbErCl6", "space_group": "P-31c", "property": "band gap", "method": {"name": "HSE06, without phonons or spin–orbit coupling, but for the values that name the coupling", "program": "Our DFT code (and our DFT code for the ground state's spin–orbit coupling)", "known_error": "In our tests on ten halides of Tl or Pb, HSE06 without spin–orbit coupling missed the measured gap by 0.3 eV on average, either way."}, "notes": ["Real 4f levels can lie within the gap, and absorb light below it.", "In our tests on five halides of Tl or Pb, HSE06's gap with the coupling was 0.4 to 1.0 eV narrower than the measured one.", "The remaining notes are on the crystal's structure and ground state.", "Er is calculated as trivalent, with its 4f electrons held in the core, so their moment and levels are left out. Its PAW file is pslibrary's, regenerated with an added f projector that was set by agreement with VASP."], "structure": {"cell": {"a": 6.87, "c": 12.235}, "sites": [["Na", "2c", "1/3", "2/3", 0.25], ["Pb", "2b", 0, 0, 0], ["Er", "2d", "2/3", "1/3", 0.25], ["Cl", "12i", 0.0151, 0.3604, 0.6288]], "relaxed_in": "r²SCAN+rVV10", "starting_structure": "a calculated one from the Alexandria database"}, "values": {"band_gap_eV": 4.99, "gap_type": "indirect", "valence_top_at": "Γ", "conduction_bottom_at": "M", "least_direct_gap_eV": 5.17, "least_direct_gap_at": "Γ", "band_gap_with_spin_orbit_eV": 4.17, "least_direct_gap_with_spin_orbit_eV": 4.24}, "ground_state": {"method": "r²SCAN+rVV10", "program": "Our DFT code, and our DFT code for spin–orbit coupling", "energy_above_hull_meV_per_atom": 21, "band_gap_eV": 4.38, "band_gap_with_spin_orbit_eV": 3.56, "magnetic_order_without_4f_moments": "none"}, "notes_on_the_results": {"notes": ["The gap with spin–orbit coupling is HSE06's, less the 0.82 eV that the coupling takes from the gap in r²SCAN+rVV10 on this structure. That is only an estimate. The least direct gap with it is estimated in the same way. HSE06 itself wasn't run with the coupling, which the build that ran it can't add with 4f electrons in the core.", "The remaining notes are on the crystal's structure and ground state.", "The earlier builds can't add it with PAW files that hold 4f electrons in the core. The two runs' gaps are 3.55 eV with the coupling and 4.37 eV without it, and the gap that is given adds that change to the ground state's own."]}, "run_times": {"this_property": ["Our DFT code, HSE06 single point with band energies (18 atoms, 12 k-points, bands at 4 k-points): 1.7 min on 16 vCPUs (Intel Xeon)."]}}